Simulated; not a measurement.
{"property": "binding of a point defect to a dislocation", "host": "Si", "host_structure": "diamond-cubic", "dislocation": "Frank partial of interstitial type", "burgers_vector": "1/3⟨111⟩, 3.14 Å long", "line": "⟨110⟩", "fault_plane": "{111}", "form": "5/7 ring, with every atom fourfold (rings as seen along the line)", "defect": "interstitial Be", "series": ["Interstitials at the Frank partial of interstitial type in Si, by defect", "Interstitial Be at the dislocations of Si, by dislocation", "Interstitial Be at the Frank partial of interstitial type in diamond-cubic elements, by host"], "definition": "The defect's energy in the perfect crystal less that at its best place found at the core, each over the same cell without it, so that a positive value means attraction. The defect is defined by the atoms added and removed, and may take any shape. The main value has the Fermi level at the middle of each method's own gap, and on each side the charge that HSE06 makes stable there, among those found. The cores' own bands keep their filling.", "cell": "A periodic cell of 624 atoms, 15.4 Å long along the line, has two straight dislocations of opposite sign, joined by a ribbon of extrinsic stacking fault. Each lies 19 Å from the nearest other, and the cell was strained to cancel its mean stress, except along the line. One dislocation takes the defect.", "method": "Plane-wave PAW DFT in our DFT code, at 0 K, with no vibrations or spin–orbit coupling. Every run has a cutoff of 330 eV (the middle of its fade, and below the program's default for many elements) and Gaussian smearing of 0.01 eV. r²SCAN relaxed the structures, at its own lattice. The values in HSE06 and a dielectric-dependent r²SCAN hybrid (8.5% exact exchange, which is 1/ε∞ in r²SCAN) are single points on those. Each supercell's energy follows our DFT code's search for lower electronic states, magnetic ones included. The reference is a perfect supercell of 576 atoms with the same length along the line. Forces are under 0.02 eV/Å, at the k-point (¼, ¼, ¼). Charged cells have Kumagai and Oba's correction, with r²SCAN's static permittivity (a mean of 11.7), and the two cells are aligned by the potential at the atoms farthest from the cores. A charge counts only where our own test finds its carriers bound to the defect, and not spread through the cell or along a core. A carrier that only a hybrid's own relaxation would trap is missed.", "search": "At the core the learned potential PET-MAD made 96 relaxations, from unlike hollows and other places and from random leaps. At each charge of the main search another learned potential relaxed 76 starts. In 80 more in all, the interstitial had changed places with a near atom. DFT relaxed 16 structures: the lowest of those, and at other charges its own lowest. The perfect crystal was searched likewise, with 10 in DFT.", "known_errors": "This kind of calculation missed its small check against measurements. In Si, r²SCAN binds neutral O 44% and neutral B 90% more strongly than measured, and neutral Au 53% more weakly, though measurements average over sites. A weaker check of sites, mostly against images of nitride alloys, passed with 9 of 10: in eight cases in GaN, AlN and diamond (four from one experiment) r²SCAN puts the solute on the observed side of the core, as its size alone would, and in GaN it picks the dislocation that gathers more Al, but not the one that gathers more Mg. Binding energies in other hosts, and the charge levels, are unchecked. In 15 repeats, a cell with 1.8 times the atoms changed r²SCAN's binding by 0.025 eV (3%) on average, and by up to 0.08 eV (20%) for a charged dopant in GaAs. In 5, a longer line changed it by 0.016 eV (1%) on average. In 29 random cases, two searches from different seeds, one twice as wide and neither with exchanges of atoms, gave main values within 0.05 eV in 25. For a vacancy and an interstitial in SiC they differed by 0.6 and 0.7 eV (19 and 66%). In 6 cases the energy at some charge differed by over 0.1 eV, so the other charges and the levels are less sure. On 67 bindings in 14 semiconductors, r²SCAN in VASP differed by 0.024 eV (2%) on average, and at most by 0.18 eV (43%), for Cu in InP. That leaves out five in which VASP ended in another spin state, and those in which it gave no value. In 58 tests of r²SCAN, PBEsol and RPBE on small cells, these settings gave forces within 0.5% of those at 600 eV with the default cores.", "charge": {"at_the_core": 0, "in_the_perfect_crystal": 1}, "binding_energy_eV": {"r²SCAN": 1.2, "HSE06": 1.23, "dielectric-dependent r²SCAN hybrid": 1.24}, "agreement": "All find attraction. They span 0.04 eV, or 3% of their mean size.", "by_charge": {"+2": {"r²SCAN at the core": "9 Si at 2.32–2.71 Å, 0.0 μB", "r²SCAN in the perfect crystal": "10 Si at 2.40–2.76 Å, 0.0 μB", "binding_eV": {"r²SCAN": 0.88, "HSE06": 0.9}}, "+1": {"r²SCAN at the core": "7 Si at 2.23–2.69 Å, 1.0 μB", "r²SCAN in the perfect crystal": "6 Si at 2.29–2.30 Å, 1.0 μB", "binding_eV": {"r²SCAN": 0.85, "HSE06": 0.87}}, "0": {"r²SCAN at the core": "4 Si at 2.13–2.55 Å, 0.0 μB", "r²SCAN in the perfect crystal": "10 Si at 2.39–2.74 Å, 0.0 μB", "binding_eV": {"r²SCAN": 1.37, "HSE06": 1.55}}, "−2": {"r²SCAN at the core": "not calculated", "r²SCAN in the perfect crystal": "leaves electrons in a band"}}, "charge_levels": {"about": "Transitions between the charges that count, in eV above the perfect crystal's valence edge, so with no shallow, hydrogen-like ones. HSE06 has only the charges that r²SCAN makes stable, or nearly so, in or near its gap, at the core or in the crystal. The core's are given only within the window in which the clean core stays neutral, as judged by the clean array's bands and by opening a bond to trap two carriers.", "r²SCAN": {"crystal's_gap": 0.77, "in_the_perfect_crystal": {"+2/+1": 0.14, "+1/0": 0.55}, "window": [0.16, 0.42], "at_the_core": "none found", "binding_eV_with_the_Fermi_level_at_the_window's_ends": [0.98, 1.24]}, "HSE06": {"crystal's_gap": 1.15, "in_the_perfect_crystal": {"+2/+1": 0.42, "+1/0": 0.89}, "window": [0.19, 0.8], "at_the_core": {"+2/0": 0.33}, "binding_eV_with_the_Fermi_level_at_the_window's_ends": [0.9, 1.46]}}, "by_place": {"about": "r²SCAN's binding at each unlike place that it relaxed, with the charge +2 there and in the perfect crystal. It leaves out 2 where the defect didn't hold that charge or the other dislocation changed, which may be lower.", "columns": ["x from the core's middle (Å)", "y", "the clean site's volume (% over the crystal's)", "nearest atoms", "binding (eV)"], "rows": [[3.9, -0.8, -8.1, "9 Si at 2.32–2.71 Å", 0.88], [-0.4, 1.8, 0.0, "6 Si at 2.21–2.53 Å", 0.76], [-0.2, -2.6, 1.9, "6 Si at 2.25–2.51 Å", 0.57], [-1.0, 0.2, 1.7, "5 Si at 2.12–2.41 Å", 0.46], [-1.8, 0.8, 3.0, "6 Si at 2.23–2.54 Å", 0.39]]}, "structures_in_r²SCAN": {"about": "Of the main states. Atoms are given in Å from the guest, with z along the line, and at the core y normal to {111}. The crystal's nearest neighbours are 2.36 Å apart. An interstitial's clean site is the six nearest atoms of the clean cell. A Löwdin charge depends on its basis, and suits only a comparison of the two places.", "clean_core": {"period_ang": 3.85, "in_7.70_ang_of_line": {"rings_of_3_4_5_or_7_atoms": {"5": 4, "7": 6}, "atoms_without_their_four_usual_neighbours": {}}, "shortest_and_longest_bonds_ang": {"Si–Si": [2.26, 2.54]}, "least_and_greatest_bond_angle_deg": [86, 133]}, "at_the_core": {"ang_from_the_core's_middle": 2.0, "side": "away from the extra half-plane (stretched)", "clean_site's_Voronoi_volume_percent_over_the_crystal's": 2.4, "electron's_potential_energy_at_the_clean_site_over_the_far_atoms'_eV": -0.15, "nearest_atoms": "4 Si at 2.13–2.55 Å", "host_atoms_that_moved_over_0.3_bonds": 0, "Lowdin_charge_e": 1.33, "moment_added_to_the_cell_muB": 0.0, "atoms": ["Be 0.00 0.00 0.00", "Si -1.28 -1.68 0.31", "Si -0.94 1.92 -0.25", "Si 1.83 -1.33 -0.85", "Si 2.24 0.01 1.20", "Si -0.22 -2.24 -1.67", "Si 1.08 3.09 -0.37", "Si -0.17 -2.37 2.29", "Si 2.37 0.02 -2.64", "Si 2.19 2.36 1.53", "Si -2.21 2.29 1.72", "Si 1.83 -1.33 3.06", "Si -2.25 2.36 -2.15", "Si 2.22 2.34 -2.29", "Si -1.23 -1.09 -3.65", "Si -1.07 1.44 3.65", "Si -3.56 -1.98 0.03"]}, "in_the_perfect_crystal": {"nearest_atoms": "6 Si at 2.29–2.30 Å", "host_atoms_that_moved_over_0.3_bonds": 0, "Lowdin_charge_e": 1.52, "moment_added_to_the_cell_muB": 1.0, "guest's_Hirshfeld_moment_muB": 0.21, "charge_correction_eV": 0.07, "atoms": ["Be 0.00 0.00 0.00", "Si -1.17 1.97 0.00", "Si -0.04 -1.21 -1.95", "Si -0.04 -1.21 1.95", "Si 1.18 -1.97 0.00", "Si 0.05 1.21 -1.95", "Si 0.05 1.21 1.95", "Si -3.35 -1.18 0.00", "Si 3.36 1.19 0.00", "Si -3.38 1.17 0.00", "Si -2.26 -1.98 -1.93", "Si -2.27 -1.98 1.93", "Si 2.27 1.99 1.93", "Si 2.27 1.99 -1.93", "Si 3.39 -1.17 0.00"]}}, "run_times": ["r²SCAN relaxation of the host alone in the dipole's cell, with a search for lower electronic states, in our DFT code (624 atoms): 403 s on 32 vCPUs (AMD EPYC).", "a search of a defect's sites and shapes, with the learned potential PET-MAD, 2 runs (576 to 624 atoms): 222 to 595 s each on 16 vCPUs (AMD EPYC, Intel Xeon).", "r²SCAN relaxation of the defect in the dipole's cell, with a search for lower electronic states, in our DFT code, 16 runs (625 atoms): 29 to 80 s each on one H100.", "relaxations with a learned potential, and not DFT, 13 runs (577 to 625 atoms): 4 to 21 s each on one shared H100.", "HSE06 single point of the defect in the dipole's cell, with a search for lower electronic states, in our DFT code, 3 runs (625 atoms): 51 to 58 s each on one H100.", "HSE06 single point of the host alone in the dipole's cell, with a search for lower electronic states, in our DFT code (624 atoms): 51 s on one H200.", "r²SCAN relaxation of carriers that the clean core traps, in the dipole's cell, with a search for lower electronic states, in our DFT code, 2 runs (624 atoms): 420 to 443 s each on 32 vCPUs (AMD EPYC).", "dielectric-dependent r²SCAN hybrid single point of the defect in the dipole's cell, with a search for lower electronic states, in our DFT code (625 atoms): 69 s on one H100.", "dielectric-dependent r²SCAN hybrid single point of the host alone in the dipole's cell, with a search for lower electronic states, in our DFT code (624 atoms): 70 s on one H100.", "r²SCAN relaxation of the host alone in the perfect supercell, with a search for lower electronic states, in our DFT code (576 atoms): 321 s on 32 vCPUs (AMD EPYC).", "r²SCAN relaxation of the defect in the perfect supercell, with a search for lower electronic states, in our DFT code, 10 runs (577 atoms): 25 to 111 s each on one H100.", "HSE06 single point of the defect in the perfect supercell, with a search for lower electronic states, in our DFT code, 3 runs (577 atoms): 46 to 51 s each on one H100.", "HSE06 single point of the host alone in the perfect supercell, with a search for lower electronic states, in our DFT code (576 atoms): 47 s on one H100.", "dielectric-dependent r²SCAN hybrid single point of the defect in the perfect supercell, with a search for lower electronic states, in our DFT code (577 atoms): 67 s on one H100.", "dielectric-dependent r²SCAN hybrid single point of the host alone in the perfect supercell, with a search for lower electronic states, in our DFT code (576 atoms): 56 s on one H200."]}